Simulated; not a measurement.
{"formula": "Ba5O(PO4)3", "space_group": "P6_3/m", "property": "lattice thermal conductivity", "of": {"temperature_K": 300}, "method": {"name": "the phonons' Boltzmann equation with three-phonon, four-phonon and isotope scattering but none by spins, and wave-like tunnelling between branches, on forces from r²SCAN", "program": "The DFT code, phono3py 4.13 and FourPhonon 1.3, with our own scripts for the force constants", "known_error": "In our tests near 300 K, some in PBEsol, crystals that were too anharmonic for this method or had imaginary modes came out at 0.3 to 4 times the measured value."}, "notes": ["The crystal is taken as perfectly ordered, and any mixing of its elements on one kind of site, as in a solid solution, would usually lower the conductivity, and greatly if their masses differ widely.", "The forces are those of the antiferromagnetic state that was calculated, at 0 K. Heat that the spins carry is left out, and so is their scattering of phonons. That scattering would lower the lattice's part, above all where the spins are disordered. In our test at 300 K, MnF₂, MnO and MnTe, and NiO and Fe₂O₃ with a U, came out at 0.7 to 1.4 times their measured conductivities, but Cr₂O₃ at 3.4 times.", "An element's sites are numbered in the order in which the structure lists them.", "Wavevectors q are in the reciprocal axes of the conventional cell.", "The remaining notes are on the crystal's structure and ground state.", "Where the moments lie on non-metals, the gap in r²SCAN can be far narrower than a hybrid functional's.", "r²SCAN can choose the wrong magnetic order, or give one to a crystal that really has none."], "caution": "Some of these results are doubtful; see the notes after them.", "values": {"conductivity_W_per_m_K": null}, "structure": {"cell": {"a": 10.25, "c": 7.747}, "sites": [["Ba", "4f", "1/3", "2/3", 0.0007], ["Ba", "6h", 0.02, 0.2662, 0.25], ["P", "6h", 0.4032, 0.367, 0.25], ["O", "2a", 0, 0, 0.25], ["O", "6h", 0.1356, 0.6564, 0.25], ["O", "6h", 0.5445, 0.1223, 0.25], ["O", "12i", 0.0832, 0.349, 0.5877]], "relaxed_in": "r²SCAN", "starting_structure": "a calculated one from the Alexandria database"}, "ground_state": {"method": "r²SCAN", "program": "dft", "energy_above_hull_meV_per_atom": 47, "magnetic_order": "antiferromagnetic"}, "notes_on_the_results": {"notes": ["The conductivity isn't settled, since the calculation gives its phonons a mean width of 12.3% of their frequencies, which is too wide for the method, whose limit is 8%. That width may be the method's error, since the crystal has stiff bonds, with phonons up to 1065 cm⁻¹, and where such bonds swing, as in a molecular ion, this method can overstate four-phonon scattering. Without four-phonon scattering, whose calculated rates are unsure once they are so high, the mean width would be 7.7%. The fitted force constants give no imaginary phonon.", "The solution itself came to 0.56 W/(m K), as a mean over directions. That and the figures below may be far off, and count as no values. In our tests, crystals that were too anharmonic mostly came out at 0.4 to 0.9 times their measured conductivities, but CuI at 4 times. The force constants were fitted to the forces in 34 randomly displaced supercells, with Born charges found by perturbation theory with PBEsol, on the crystal as relaxed in that.", "By direction, the solution came to 0.53 W/(m K) in the plane of a and b, and 0.60 along c.", "The heat capacity is 1.81 MJ/(m³ K). In displacements as large as classical thermal motion's, the cubic forces are 14% of the harmonic ones. The strongest bonds set that figure, which says little of a loosely held atom. Over all the modes, most of which carry little heat, the phonons' widths are on average 12.3% of their frequencies, and would be 7.7% without four-phonon scattering. Four-phonon collisions make 24% of the scattering of those that carry the heat.", "Half of the heat is carried by phonons below 33 cm⁻¹, and nine tenths below 224, in a spectrum that reaches 1065 and whose widest gap runs from 581 to 925. Half is carried by free paths of over 4.2 nm, in modes that hold 0.54% of the heat capacity. Half is carried by phonons that are faster than 1.9 km/s, and half by those that live longer than 1.8 ps. These medians follow whichever modes still carry the heat, so more scattering can raise them.", "By frequency, in steps of 50 cm⁻¹ from zero, the shares of the heat are 62, 13, 6, 6, 3, 0, 2, 0 and 3%, with 4% above 450. By branch, counted from the lowest at each wavevector, the first 6 carry 21, 30, 3, 8, 1 and 2%, and the other 120 together 35%.", "These are the 8 modes with the largest shares of the heat on this mesh of 125 wavevectors, each with its number of equivalent wavevectors, its frequency, speed and lifetime, and their joint share: branch 2 at q = (1/5, 0, 0), ×6, 18 cm⁻¹, 2.2 km/s, 6.9 ps, 7.7%; branch 2 at q = (0, 0, 1/5), ×2, 22 cm⁻¹, 2.4 km/s, 13 ps, 7.0%; branch 1 at q = (0, 0, 1/5), ×2, 22 cm⁻¹, 2.4 km/s, 13 ps, 7.0%; branch 4 at q = (1/5, 0, 0), ×6, 33 cm⁻¹, 4.2 km/s, 1.8 ps, 6.7%; branch 1 at q = (1/5, 0, 1/5), ×12, 27 cm⁻¹, 2.1 km/s, 3.2 ps, 6.2%; branch 1 at q = (1/5, 0, 0), ×6, 17 cm⁻¹, 2.2 km/s, 5.9 ps, 6.1%; branch 2 at q = (1/5, 1/5, 0), ×6, 30 cm⁻¹, 2.2 km/s, 4.8 ps, 4.3%; branch 2 at q = (1/5, 0, 1/5), ×12, 28 cm⁻¹, 2.1 km/s, 2.1 ps, 4.2%. The modes nearest Γ also stand for the longer waves that the mesh misses, so their shares, and those of the lowest frequencies, depend on the mesh. The four-phonon rates are sampled at random, so the lifetime and share of a mode that is scattered mostly that way can be far off.", "It would be 17% higher without four-phonon scattering, the same with one isotope of each element, and the same by relaxation times, which treat every collision as resisting the flow. Tunnelling between modes gives 62% of it, or 0.34 W/(m K), which is left out of the shares of the heat above. Our own correction for the longest sound waves, which phono3py's mesh samples poorly, gives 7% of the conductivity. In grains of 100 nm, whose walls scatter every phonon, it is 0.54 W/(m K), or 96% as much. That includes 0.34 W/(m K) of tunnelling, which was calculated again with the walls' scattering added to the modes' widths. Of the heat in those grains, tunnelling aside, half is carried below 39 cm⁻¹ and nine tenths below 296, and the lowest three branches carry 50%. With tunnelling, the conductivity within such a grain is 0.52 W/(m K) along a, 0.52 along b and 0.57 along c. Tunnelling isn't calculated again for the mean values without four-phonon scattering and with one isotope of each element, but is held at 0.34 W/(m K).", "By the fitted force constants, the lowest optical mode at Γ is 34 cm⁻¹, moving the atoms mostly along c, with 97% of its kinetic energy on O (88% on O1); and the lowest mode of the waves that double the cell, at M, is 28 cm⁻¹, moving the atoms mostly along c, with 86% of its kinetic energy on O (71% on O1 and 12% on O4) and 13% on Ba. Under 40 cm⁻¹ the fit can be off by tens of cm⁻¹, and can hide a weak instability. A mode can be low because its atoms are heavy, so these shares needn't show which atom is held most loosely.", "At 300 K its phonons are strongly damped. Heat then also shifts their frequencies, which is left out, and can change the value by a third or more. The widths and the four-phonon share may be too high, and the conductivity too low, since the crystal has stiff bonds, with phonons up to 1065 cm⁻¹, and where such bonds swing, as in a molecular ion, this method can overstate four-phonon scattering.", "A separate calculation of its harmonic spectrum, by frozen waves, found no imaginary mode at its own wavevectors.", "The remaining notes are on the crystal's structure and ground state.", "In rougher runs, whose k-points may differ, another magnetic order lies only 2.7 meV per magnetic atom above the one that is given, and has a gap in r²SCAN that is about 0.3 eV narrower."]}, "run_times": {"this_property": ["Drawing of randomly displaced supercells: 4 s on 4 vCPUs (AMD EPYC).", "r²SCAN single point, 38 runs (spin-polarised): from 72 s (126 atoms, 4 k-points) to 78 min (210 atoms, 12 k-points) on 16 vCPUs, summing to 5.4 h.", "PBEsol single point (42 atoms, 3×3×3 k-mesh, spin-polarised): 59 s on 4 vCPUs (Intel Xeon).", "PBEsol single point (42 atoms, 80 k-points, spin-polarised): 42 s on 16 vCPUs (Intel Xeon).", "PBEsol relaxation (42 atoms, 36 k-points, spin-polarised, 6 steps): 54 s on 16 vCPUs (Intel Xeon).", "PBEsol single point with band energies, 2 runs (42 atoms, 80 k-points, spin-polarised): 46 s (bands at 11 k-points) and 2.3 min (bands at 51 k-points) on 16 vCPUs (Intel Xeon).", "PBEsol DFPT permittivity and Born charges with their ground state (42 atoms, 80 k-points, further k-points of its own for the field's response, spin-polarised): 10 min on 16 vCPUs (Intel Xeon).", "phono3py and FourPhonon, phonon Boltzmann transport with three-phonon scattering and randomly sampled four-phonon processes, after a fit of force constants to given forces (42 atoms, 125 three-phonon q-points): 5.2 min on 16 vCPUs (AMD EPYC).", "Together these used 92 vCPU-hours."]}}